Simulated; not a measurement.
{"pair": "Be–P", "atomic_numbers": [4, 15], "series": ["Short-range repulsion between Be and another atom", "Short-range repulsion between P and another atom"], "about": "The energy of two neutral atoms as they're pushed together, over that of the separate atoms in the same method. It sets how an ion scatters and slows in plasma etching, sputtering and implantation. Each value is that of the lowest electronic state found with the nuclei at rest. A real collision can be too fast to stay in that state, and can eject electrons, and in a solid the neighbours change the last few eV.", "method": "All-electron calculations in PySCF, spin-unrestricted, with scalar relativity (spin-free X2C), Gaussian nuclei, density fitting and no spin–orbit coupling. The basis is Dyall's uncontracted all-electron triple-zeta one, to which we added even-tempered diffuse functions, and d and f functions in its gaps. It has no counterpoise correction. Of the functionals, r²SCAN is the main one, and only ωB97M-V has a term for dispersion.", "search": "At each distance r²SCAN searched the spins and the numbers of filled σ, π, δ and φ orbitals, in the like double-zeta basis, with real orbitals and the symmetry C2v. It moved one electron at a time, tried the neighbouring distances' configurations and orbitals, and tried opposite spins on the two atoms. The other methods ranked up to twelve of its configurations within 2 eV of its lowest, in that basis. Its own lowest few and each of theirs were then run in the triple-zeta basis, where each method gives its lowest. They all start from r²SCAN's orbitals, so they can miss a state that it puts higher or lacks, as where Hartree–Fock would part the two spins further, or slide into another of the same symmetry. No solution's stability was tested, so one may be a saddle point, and too high. For each free atom, up to eight within 2 eV were run in every method. A d-block atom was also run from every high-spin filling of its s and d orbitals, and of their hybrids. Under about 100 eV, Hartree–Fock then made a like search of its own for the pair, and gives the lower of its two results. MP2 and CCSD(T) weren't run on that search's states.", "correlated_methods": "CCSD(T) is unrestricted MP2 in the triple-zeta basis, plus the difference between CCSD(T) and MP2 in the double-zeta one, without its highest empty orbitals. For the pair it's the lowest over the configurations that are lowest in r²SCAN, ωB97M-V or MP2. A run with an amplitude over 0.6 has broken down, and isn't counted, for the pair or for an atom. CCSD(T) also needs the same Hartree–Fock determinant in both bases. So under 100 eV it isn't given where a jump in the difference between their MP2 correlation energies suggests otherwise, as at about 0.2% of points. MP2 and CCSD(T) correlate all 19 electrons.", "formulas": "ZBL, Kr–C and Molière aren't calculations of this pair. They're the general screened Coulomb formulas that simulators of sputtering and implantation use, with the last two on Firsov's screening length, as in SDTrimSP's manual (Mutzke et al., report IPP 2019-02).", "numerical_checks": "A sample of 89 pairs was searched again, about twice as widely. Atoms with open d shells are the hardest to search, and there is one such atom in 39 of those pairs, and two in 14. Of the sample's 1845 distances, the second search was over 0.05 eV lower at 5 (at worst by 0.08 eV, for Mg–La at 2.2 Å, or 4% of its energy of 2.11 eV), and the first at 4 (at worst by 0.12 eV, for Br–Zr at 2 Å, or 7.1% of its energy of -1.67 eV). At 24 test geometries of 12 pairs, a much finer grid, exact integrals on the same density, and dropping fewer nearly dependent functions each moved r²SCAN's repulsion by at most 0.004 eV, and at most 0.7%.", "lab_check": "This sort of pair hasn't been checked against measurements, which we have only for pairs of noble gases. Pairs of noble gases missed our check against 26 curves of 14 pairs, which were fitted to the scattering of fast beams between 1954 and 1974, and mostly come from one review (Leonas, Sov. Phys. Usp. 15, 266 (1973)). At the middles of those curves, from 0.4 to 78 eV, r²SCAN's closest approach is off by a mean 5.4% (the mark was 5%, the signed mean is +3.7% and the worst 13%), CCSD(T)'s by 5.4% and the ZBL formula's by 9.7%. In its changes between pairs, of a mean 0.61 Å, r²SCAN is off by 21% (the mark was a third), with the right sign in 219 of the 222 over 0.1 Å.", "free_atoms_in_r²SCAN": {"Be": {"spin": 0, "highest_filled_level_eV": -5.75}, "P": {"spin": 3, "highest_filled_level_eV": -6.68}}, "energies_eV": [{"distance_Å": 0.07, "r²SCAN": 7856.4, "LDA": 7853.9, "PBE0": 7856.8, "ωB97M-V": 7858.3, "Hartree–Fock": 7860.8, "MP2": 7857.3, "CCSD(T)": 7858.1, "ZBL": 7625.9, "Kr–C": 7977.0, "Molière": 7587.1}, {"distance_Å": 0.1, "r²SCAN": 4682.0, "LDA": 4679.0, "PBE0": 4682.0, "ωB97M-V": 4683.3, "Hartree–Fock": 4685.7, "MP2": 4682.2, "CCSD(T)": 4682.9, "ZBL": 4511.8, "Kr–C": 4754.0, "Molière": 4532.6}, {"distance_Å": 0.125, "r²SCAN": 3294.9, "LDA": 3291.7, "PBE0": 3294.7, "ωB97M-V": 3295.6, "Hartree–Fock": 3297.9, "MP2": 3294.6, "CCSD(T)": 3295.2, "ZBL": 3170.5, "Kr–C": 3358.4, "Molière": 3208.7}, {"distance_Å": 0.15, "r²SCAN": 2436.8, "LDA": 2433.3, "PBE0": 2436.5, "ωB97M-V": 2437.3, "Hartree–Fock": 2439.7, "MP2": 2436.3, "CCSD(T)": 2436.9, "ZBL": 2337.3, "Kr–C": 2490.2, "Molière": 2382.8}, {"distance_Å": 0.2, "r²SCAN": 1485.1, "LDA": 1481.2, "PBE0": 1484.9, "ωB97M-V": 1485.5, "Hartree–Fock": 1489.5, "MP2": 1485.5, "CCSD(T)": 1486.1, "ZBL": 1393.2, "Kr–C": 1506.2, "Molière": 1445.0}, {"distance_Å": 0.25, "r²SCAN": 996.7, "LDA": 992.7, "PBE0": 996.9, "ωB97M-V": 997.5, "Hartree–Fock": 1002.5, "MP2": 998.3, "CCSD(T)": 998.8, "ZBL": 899.3, "Kr–C": 990.3, "Molière": 954.8}, {"distance_Å": 0.3, "r²SCAN": 697.9, "LDA": 694.2, "PBE0": 698.1, "ωB97M-V": 698.6, "Hartree–Fock": 703.3, "MP2": 699.6, "CCSD(T)": 700.1, "ZBL": 611.8, "Kr–C": 687.7, "Molière": 669.2}, {"distance_Å": 0.35, "r²SCAN": 497.6, "LDA": 494.4, "PBE0": 497.7, "ωB97M-V": 498.0, "Hartree–Fock": 501.8, "MP2": 498.6, "CCSD(T)": 499.1, "ZBL": 432.4, "Kr–C": 496.2, "Molière": 489.9}, {"distance_Å": 0.4, "r²SCAN": 359.5, "LDA": 356.8, "PBE0": 359.6, "ωB97M-V": 359.8, "Hartree–Fock": 363.0, "MP2": 360.1, "CCSD(T)": 360.5, "ZBL": 314.7, "Kr–C": 368.3, "Molière": 370.7}, {"distance_Å": 0.45, "r²SCAN": 263.4, "LDA": 261.0, "PBE0": 263.4, "ωB97M-V": 263.6, "Hartree–Fock": 266.4, "MP2": 263.8, "CCSD(T)": 264.2, "ZBL": 234.6, "Kr–C": 279.5, "Molière": 287.8}, {"distance_Å": 0.5, "r²SCAN": 195.9, "LDA": 193.7, "PBE0": 196.0, "ωB97M-V": 196.1, "Hartree–Fock": 198.6, "MP2": 196.2, "CCSD(T)": 196.6, "ZBL": 178.4, "Kr–C": 216.0, "Molière": 228.0}, {"distance_Å": 0.6, "r²SCAN": 113.9, "LDA": 111.9, "PBE0": 114.0, "ωB97M-V": 114.1, "Hartree–Fock": 116.4, "MP2": 114.3, "CCSD(T)": 114.6, "ZBL": 108.1, "Kr–C": 134.4, "Molière": 149.6}, {"distance_Å": 0.7, "r²SCAN": 70.9, "LDA": 69.1, "PBE0": 71.01, "ωB97M-V": 71.07, "Hartree–Fock": 73.29, "MP2": 71.31, "CCSD(T)": 71.59, "ZBL": 68.87, "Kr–C": 87.43, "Molière": 102.4}, {"distance_Å": 0.8, "r²SCAN": 46.86, "LDA": 45.27, "PBE0": 46.95, "ωB97M-V": 46.98, "Hartree–Fock": 49.13, "MP2": 47.3, "CCSD(T)": 47.56, "ZBL": 45.55, "Kr–C": 58.84, "Molière": 72.09}, {"distance_Å": 0.9, "r²SCAN": 32.14, "LDA": 30.77, "PBE0": 32.22, "ωB97M-V": 32.23, "Hartree–Fock": 34.31, "MP2": 32.61, "CCSD(T)": 32.84, "ZBL": 31.02, "Kr–C": 40.71, "Molière": 51.77}, {"distance_Å": 1.0, "r²SCAN": 22.16, "LDA": 20.94, "PBE0": 22.2, "ωB97M-V": 22.23, "Hartree–Fock": 24.2, "MP2": 22.62, "CCSD(T)": 22.83, "ZBL": 21.62, "Kr–C": 28.82, "Molière": 37.73}, {"distance_Å": 1.1, "r²SCAN": 14.84, "LDA": 13.74, "PBE0": 14.85, "ωB97M-V": 14.89, "Hartree–Fock": 16.78, "MP2": 15.27, "CCSD(T)": 15.5, "ZBL": 15.35, "Kr–C": 20.78, "Molière": 27.8}, {"distance_Å": 1.2, "r²SCAN": 9.454, "LDA": 8.438, "PBE0": 9.464, "ωB97M-V": 9.513, "Hartree–Fock": 11.34, "MP2": 9.86, "CCSD(T)": 10.1, "ZBL": 11.08, "Kr–C": 15.23, "Molière": 20.68}, {"distance_Å": 1.3, "r²SCAN": 5.664, "LDA": 4.73, "PBE0": 5.692, "ωB97M-V": 5.753, "Hartree–Fock": 7.527, "MP2": 6.07, "CCSD(T)": 6.321, "ZBL": 8.105, "Kr–C": 11.3, "Molière": 15.49}, {"distance_Å": 1.4, "r²SCAN": 2.944, "LDA": 2.142, "PBE0": 3.012, "ωB97M-V": 3.081, "Hartree–Fock": 4.803, "MP2": 3.402, "CCSD(T)": 3.557, "ZBL": 6.001, "Kr–C": 8.485, "Molière": 11.67}, {"distance_Å": 1.5, "r²SCAN": 0.897, "LDA": 0.161, "PBE0": 0.992, "ωB97M-V": 1.074, "Hartree–Fock": 2.753, "MP2": 1.375, "CCSD(T)": 1.533, "ZBL": 4.492, "Kr–C": 6.427, "Molière": 8.844}, {"distance_Å": 1.6, "r²SCAN": -0.374, "LDA": -1.064, "PBE0": -0.256, "ωB97M-V": -0.161, "Hartree–Fock": 1.235, "MP2": 0.116, "CCSD(T)": 0.27, "ZBL": 3.396, "Kr–C": 4.906, "Molière": 6.731}, {"distance_Å": 1.8, "r²SCAN": -1.441, "LDA": -2.082, "PBE0": -1.294, "ωB97M-V": -1.17, "Hartree–Fock": -0.503, "MP2": -0.781, "CCSD(T)": -0.596, "ZBL": 1.994, "Kr–C": 2.912, "Molière": 3.943}], "closest_approach": {"about": "The turning point of a head-on collision with that energy in the centre-of-mass frame, by interpolating each method's energies.", "values": [{"energy_eV": 1, "distance_Å": {"r²SCAN": 1.494, "LDA": 1.453, "PBE0": 1.5, "ωB97M-V": 1.505, "Hartree–Fock": 1.618, "MP2": 1.524, "CCSD(T)": 1.535, "ZBL": 2.079, "Kr–C": 2.233, "Molière": 2.334}, "formulas'_errors_in_%_of_r²SCAN's_distance": {"ZBL": 39.2, "Kr–C": 49.5, "Molière": 56.2}, "of_the_methods_but_Hartree–Fock": {"spread_in_%_of_r²SCAN's_distance": 5.5, "against_ZBL": "all stop the atoms closer together"}}, {"energy_eV": 3, "distance_Å": {"r²SCAN": 1.398, "LDA": 1.364, "PBE0": 1.401, "ωB97M-V": 1.403, "Hartree–Fock": 1.486, "MP2": 1.417, "CCSD(T)": 1.424, "ZBL": 1.645, "Kr–C": 1.788, "Molière": 1.904}, "formulas'_errors_in_%_of_r²SCAN's_distance": {"ZBL": 17.7, "Kr–C": 28.0, "Molière": 36.2}, "of_the_methods_but_Hartree–Fock": {"spread_in_%_of_r²SCAN's_distance": 4.3, "against_ZBL": "all stop the atoms closer together"}}, {"energy_eV": 10, "distance_Å": {"r²SCAN": 1.188, "LDA": 1.167, "PBE0": 1.188, "ωB97M-V": 1.189, "Hartree–Fock": 1.231, "MP2": 1.197, "CCSD(T)": 1.202, "ZBL": 1.232, "Kr–C": 1.342, "Molière": 1.456}, "formulas'_errors_in_%_of_r²SCAN's_distance": {"ZBL": 3.7, "Kr–C": 13.0, "Molière": 22.5}, "of_the_methods_but_Hartree–Fock": {"spread_in_%_of_r²SCAN's_distance": 3.0, "against_ZBL": "all stop the atoms closer together"}}, {"energy_eV": 30, "distance_Å": {"r²SCAN": 0.919, "LDA": 0.907, "PBE0": 0.919, "ωB97M-V": 0.919, "Hartree–Fock": 0.938, "MP2": 0.923, "CCSD(T)": 0.925, "ZBL": 0.909, "Kr–C": 0.988, "Molière": 1.075}, "formulas'_errors_in_%_of_r²SCAN's_distance": {"ZBL": -1.0, "Kr–C": 7.6, "Molière": 17.0}, "of_the_methods_but_Hartree–Fock": {"spread_in_%_of_r²SCAN's_distance": 2.0, "against_ZBL": "they disagree on the sign"}}, {"energy_eV": 100, "distance_Å": {"r²SCAN": 0.626, "LDA": 0.622, "PBE0": 0.626, "ωB97M-V": 0.627, "Hartree–Fock": 0.631, "MP2": 0.627, "CCSD(T)": 0.628, "ZBL": 0.617, "Kr–C": 0.668, "Molière": 0.707}, "formulas'_errors_in_%_of_r²SCAN's_distance": {"ZBL": -1.5, "Kr–C": 6.6, "Molière": 12.8}, "of_the_methods_but_Hartree–Fock": {"spread_in_%_of_r²SCAN's_distance": 0.8, "against_ZBL": "all stop the atoms farther apart"}}, {"energy_eV": 300, "distance_Å": {"r²SCAN": 0.4288, "LDA": 0.4274, "PBE0": 0.4288, "ωB97M-V": 0.4289, "Hartree–Fock": 0.4305, "MP2": 0.429, "CCSD(T)": 0.4293, "ZBL": 0.4079, "Kr–C": 0.4369, "Molière": 0.4415}, "formulas'_errors_in_%_of_r²SCAN's_distance": {"ZBL": -4.9, "Kr–C": 1.9, "Molière": 3.0}, "of_the_methods_but_Hartree–Fock": {"spread_in_%_of_r²SCAN's_distance": 0.4, "against_ZBL": "all stop the atoms farther apart"}}, {"energy_eV": 1000, "distance_Å": {"r²SCAN": 0.2496, "LDA": 0.249, "PBE0": 0.2496, "ωB97M-V": 0.2497, "Hartree–Fock": 0.2503, "MP2": 0.2498, "CCSD(T)": 0.2498, "ZBL": 0.2372, "Kr–C": 0.2488, "Molière": 0.244}, "formulas'_errors_in_%_of_r²SCAN's_distance": {"ZBL": -4.9, "Kr–C": -0.3, "Molière": -2.2}, "of_the_methods_but_Hartree–Fock": {"spread_in_%_of_r²SCAN's_distance": 0.3, "against_ZBL": "all stop the atoms farther apart"}}, {"energy_eV": 3000, "distance_Å": {"r²SCAN": 0.1324, "LDA": 0.1323, "PBE0": 0.1324, "ωB97M-V": 0.1324, "Hartree–Fock": 0.1325, "MP2": 0.1324, "CCSD(T)": 0.1324, "ZBL": 0.1293, "Kr–C": 0.134, "Molière": 0.1304}, "formulas'_errors_in_%_of_r²SCAN's_distance": {"ZBL": -2.3, "Kr–C": 1.2, "Molière": -1.5}, "of_the_methods_but_Hartree–Fock": {"spread_in_%_of_r²SCAN's_distance": 0.1, "against_ZBL": "all stop the atoms farther apart"}}]}, "momentum_transfer_cross_section": {"about": "The classical scattering integral of 1 − cos θ over the impact area, at that energy in the centre-of-mass frame, by our own quadrature. A calculated curve counts only where it's positive, so the pair's attraction is left out. The nuclear stopping is the energy that the moving atom loses to one at rest, integrated over the impact area, and so is that area times half its loss in a head-on collision. It's for the elements' mean masses, and leaves out electronic stopping.", "values": [{"energy_eV": 100, "area_Å²": {"r²SCAN": 1.62, "LDA": 1.59, "PBE0": 1.62, "ωB97M-V": 1.62, "Hartree–Fock": 1.66, "MP2": 1.62, "CCSD(T)": 1.63, "ZBL": 1.56, "Kr–C": 1.83, "Molière": 2.12}, "formulas'_errors_in_%_of_r²SCAN's_area": {"ZBL": -3.8, "Kr–C": 13.3, "Molière": 31.0}, "nuclear_stopping": {"Be on P": {"energy_in_the_laboratory_eV": 129, "eV_Å²": {"r²SCAN": 72.9, "ZBL": 70.1}}, "P on Be": {"energy_in_the_laboratory_eV": 444, "eV_Å²": {"r²SCAN": 251.0, "ZBL": 241.0}}}}, {"energy_eV": 300, "area_Å²": {"r²SCAN": 0.773, "LDA": 0.766, "PBE0": 0.773, "ωB97M-V": 0.773, "Hartree–Fock": 0.78, "MP2": 0.774, "CCSD(T)": 0.774, "ZBL": 0.72, "Kr–C": 0.836, "Molière": 0.897}, "formulas'_errors_in_%_of_r²SCAN's_area": {"ZBL": -6.9, "Kr–C": 8.2, "Molière": 16.1}, "nuclear_stopping": {"Be on P": {"energy_in_the_laboratory_eV": 387, "eV_Å²": {"r²SCAN": 104.0, "ZBL": 97.3}}, "P on Be": {"energy_in_the_laboratory_eV": 1331, "eV_Å²": {"r²SCAN": 359.0, "ZBL": 334.0}}}}, {"energy_eV": 1000, "area_Å²": {"r²SCAN": 0.3, "LDA": 0.298, "PBE0": 0.3, "ωB97M-V": 0.3, "Hartree–Fock": 0.301, "MP2": 0.3, "CCSD(T)": 0.3, "ZBL": 0.267, "Kr–C": 0.3, "Molière": 0.297}, "formulas'_errors_in_%_of_r²SCAN's_area": {"ZBL": -10.9, "Kr–C": 0.1, "Molière": -1.0}, "nuclear_stopping": {"Be on P": {"energy_in_the_laboratory_eV": 1291, "eV_Å²": {"r²SCAN": 135.0, "ZBL": 120.0}}, "P on Be": {"energy_in_the_laboratory_eV": 4437, "eV_Å²": {"r²SCAN": 464.0, "ZBL": 413.0}}}}, {"energy_eV": 3000, "area_Å²": {"r²SCAN": 0.097, "LDA": 0.0967, "PBE0": 0.0969, "ωB97M-V": 0.097, "Hartree–Fock": 0.0973, "MP2": 0.097, "CCSD(T)": 0.097, "ZBL": 0.09, "Kr–C": 0.0981, "Molière": 0.094}, "formulas'_errors_in_%_of_r²SCAN's_area": {"ZBL": -7.2, "Kr–C": 1.2, "Molière": -3.0}, "nuclear_stopping": {"Be on P": {"energy_in_the_laboratory_eV": 3873, "eV_Å²": {"r²SCAN": 131.0, "ZBL": 122.0}}, "P on Be": {"energy_in_the_laboratory_eV": 13311, "eV_Å²": {"r²SCAN": 451.0, "ZBL": 418.0}}}}]}, "electronic_states": {"about": "In r²SCAN. The screening is the energy as a share of the bare nuclei's repulsion. The spin is the excess of electrons with one spin over those with the other, or 2S. Where S² is well over S(S + 1), the determinant mixes several spin states, and its spin needn't be the true ground state's. Other methods' spins are given where their lowest configuration's differs. A dipole is positive if the second atom's end is. The next configuration's energy is over the lowest's, and is given only where one that was run lies within 1 eV. It has to differ in its numbers of σ, π, δ or φ electrons, or of doubly filled orbitals.", "values": [{"distance_Å": 0.07, "screening": 0.637, "electrons": "11 σ, 8 π", "spin": 1, "S²": 0.75, "highest_filled_level_eV": -2.31, "dipole_D": 3.69, "starts_tried": 7}, {"distance_Å": 0.1, "screening": 0.542, "electrons": "11 σ, 8 π", "spin": 1, "S²": 0.75, "highest_filled_level_eV": -2.29, "dipole_D": 4.85, "starts_tried": 8}, {"distance_Å": 0.125, "screening": 0.477, "electrons": "11 σ, 8 π", "spin": 1, "S²": 0.75, "highest_filled_level_eV": -2.31, "dipole_D": 4.98, "starts_tried": 8}, {"distance_Å": 0.15, "screening": 0.423, "electrons": "11 σ, 8 π", "spin": 1, "S²": 0.75, "highest_filled_level_eV": -2.01, "dipole_D": 4.3, "starts_tried": 8}, {"distance_Å": 0.2, "screening": 0.344, "electrons": "11 σ, 8 π", "spin": 1, "S²": 0.75, "highest_filled_level_eV": -3.28, "dipole_D": -1.52, "starts_tried": 5}, {"distance_Å": 0.25, "screening": 0.288, "electrons": "11 σ, 8 π", "spin": 1, "S²": 0.75, "highest_filled_level_eV": -9.0, "dipole_D": -0.45, "starts_tried": 5}, {"distance_Å": 0.3, "screening": 0.242, "electrons": "11 σ, 8 π", "spin": 1, "S²": 0.76, "highest_filled_level_eV": -8.18, "dipole_D": 0.05, "starts_tried": 6}, {"distance_Å": 0.35, "screening": 0.202, "electrons": "11 σ, 8 π", "spin": 1, "S²": 0.75, "highest_filled_level_eV": -8.13, "dipole_D": 0.29, "starts_tried": 6}, {"distance_Å": 0.4, "screening": 0.166, "electrons": "11 σ, 8 π", "spin": 1, "S²": 0.75, "highest_filled_level_eV": -8.25, "dipole_D": 0.47, "starts_tried": 6}, {"distance_Å": 0.45, "screening": 0.137, "electrons": "11 σ, 8 π", "spin": 1, "S²": 0.75, "highest_filled_level_eV": -8.02, "dipole_D": 0.58, "starts_tried": 6}, {"distance_Å": 0.5, "screening": 0.113, "electrons": "11 σ, 8 π", "spin": 1, "S²": 0.76, "highest_filled_level_eV": -7.47, "dipole_D": 0.65, "starts_tried": 5}, {"distance_Å": 0.6, "screening": 0.0791, "electrons": "11 σ, 8 π", "spin": 1, "S²": 0.76, "highest_filled_level_eV": -6.69, "dipole_D": 0.73, "starts_tried": 5}, {"distance_Å": 0.7, "screening": 0.0574, "electrons": "11 σ, 8 π", "spin": 1, "S²": 0.76, "highest_filled_level_eV": -6.24, "dipole_D": 0.77, "starts_tried": 5}, {"distance_Å": 0.8, "screening": 0.0434, "electrons": "11 σ, 8 π", "spin": 1, "S²": 0.76, "highest_filled_level_eV": -6.0, "dipole_D": 0.69, "starts_tried": 5}, {"distance_Å": 0.9, "screening": 0.0335, "electrons": "11 σ, 8 π", "spin": 1, "S²": 0.76, "highest_filled_level_eV": -5.94, "dipole_D": 0.35, "starts_tried": 5}, {"distance_Å": 1.0, "screening": 0.0256, "electrons": "11 σ, 8 π", "spin": 1, "S²": 0.76, "highest_filled_level_eV": -6.04, "dipole_D": -0.44, "starts_tried": 6}, {"distance_Å": 1.1, "screening": 0.0189, "electrons": "11 σ, 8 π", "spin": 1, "S²": 0.76, "highest_filled_level_eV": -6.29, "dipole_D": -1.42, "starts_tried": 6}, {"distance_Å": 1.2, "screening": 0.0131, "electrons": "11 σ, 8 π", "spin": 1, "S²": 0.76, "highest_filled_level_eV": -6.31, "dipole_D": -2.07, "starts_tried": 8}, {"distance_Å": 1.3, "screening": 0.00852, "electrons": "11 σ, 8 π", "spin": 1, "S²": 0.76, "highest_filled_level_eV": -5.94, "dipole_D": -2.51, "next_configuration_eV": 0.4, "starts_tried": 11}, {"distance_Å": 1.4, "screening": 0.00477, "electrons": "12 σ, 7 π", "spin": 1, "S²": 0.77, "highest_filled_level_eV": -5.88, "dipole_D": -3.43, "next_configuration_eV": 0.2, "starts_tried": 12}, {"distance_Å": 1.5, "screening": 0.00156, "electrons": "12 σ, 7 π", "spin": 1, "S²": 0.76, "highest_filled_level_eV": -5.6, "dipole_D": -3.65, "next_configuration_eV": 0.69, "starts_tried": 12}, {"distance_Å": 1.6, "screening": -0.000692, "electrons": "12 σ, 7 π", "spin": 1, "S²": 0.76, "highest_filled_level_eV": -5.38, "dipole_D": -3.79, "spin_in_other_methods": {"Hartree–Fock": 3}, "next_configuration_eV": 0.81, "starts_tried": 12}, {"distance_Å": 1.8, "screening": -0.003, "electrons": "12 σ, 7 π", "spin": 1, "S²": 0.76, "highest_filled_level_eV": -5.06, "dipole_D": -3.94, "spin_in_other_methods": {"Hartree–Fock": 3, "MP2": 3}, "next_configuration_eV": 0.2, "starts_tried": 13}]}, "convergence_with_the_basis": [{"distance_Å": 0.125, "r²SCAN_eV": {"double_zeta": 3302.8, "triple_zeta": 3294.9, "quadruple_zeta": 3294.4}, "triple_over_quadruple_in_%": 0.0}, {"distance_Å": 0.45, "r²SCAN_eV": {"double_zeta": 264.2, "triple_zeta": 263.4, "quadruple_zeta": 263.3}, "triple_over_quadruple_in_%": 0.0}, {"distance_Å": 0.9, "r²SCAN_eV": {"double_zeta": 32.58, "triple_zeta": 32.14, "quadruple_zeta": 32.12}, "triple_over_quadruple_in_%": 0.1}, {"distance_Å": 1.4, "r²SCAN_eV": {"double_zeta": 3.027, "triple_zeta": 2.944, "quadruple_zeta": 2.935}, "triple_over_quadruple_in_%": 0.3}], "against_VASP": {"about": "How close VASP's PAW files can come. These are other runs than those above: r²SCAN without spin and with Fermi smearing of 0.3 eV, for the pair and its atoms, so that both codes treat spin and occupations alike. The values are free energies. VASP had its PBE-made files, a cubic box of 11 Å and the stated cutoff. Its error is against PySCF with all electrons, and includes those of its frozen cores, its overlapping spheres, its cutoff and its box, and that of PySCF's basis. The box's reached 3.5% in tests with Cs, at 3 eV. VASP's error is given as a percentage only where the all-electron repulsion is over 3 eV. A null is a run that didn't converge or finish, as VASP's may not where its spheres overlap far.", "values": [{"distance_Å": 0.45, "all_electrons_eV": 262.6, "VASP_eV": {"Be and P at 400 eV": 157.8, "Be_sv and P at 400 eV": 182.4, "Be_sv_GW and P_h at 900 eV": 174.4}, "error_in_%": {"Be and P at 400 eV": -39.9, "Be_sv and P at 400 eV": -30.5, "Be_sv_GW and P_h at 900 eV": -33.6}}, {"distance_Å": 0.5, "all_electrons_eV": 195.0, "VASP_eV": {"Be and P at 400 eV": 130.1, "Be_sv and P at 400 eV": 138.7, "Be_sv_GW and P_h at 900 eV": 135.7}, "error_in_%": {"Be and P at 400 eV": -33.3, "Be_sv and P at 400 eV": -28.9, "Be_sv_GW and P_h at 900 eV": -30.4}}, {"distance_Å": 0.6, "all_electrons_eV": 112.9, "VASP_eV": {"Be and P at 400 eV": 90.45, "Be_sv and P at 400 eV": 84.12, "Be_sv_GW and P_h at 900 eV": 87.44}, "error_in_%": {"Be and P at 400 eV": -19.9, "Be_sv and P at 400 eV": -25.5, "Be_sv_GW and P_h at 900 eV": -22.5}}, {"distance_Å": 0.7, "all_electrons_eV": 69.85, "VASP_eV": {"Be and P at 400 eV": 64.05, "Be_sv and P at 400 eV": 54.95, "Be_sv_GW and P_h at 900 eV": 60.21}, "error_in_%": {"Be and P at 400 eV": -8.3, "Be_sv and P at 400 eV": -21.3, "Be_sv_GW and P_h at 900 eV": -13.8}}, {"distance_Å": 0.8, "all_electrons_eV": 45.78, "VASP_eV": {"Be and P at 400 eV": 45.71, "Be_sv and P at 400 eV": 38.64, "Be_sv_GW and P_h at 900 eV": 42.9}, "error_in_%": {"Be and P at 400 eV": -0.2, "Be_sv and P at 400 eV": -15.6, "Be_sv_GW and P_h at 900 eV": -6.3}}, {"distance_Å": 0.9, "all_electrons_eV": 31.04, "VASP_eV": {"Be and P at 400 eV": 32.37, "Be_sv and P at 400 eV": 28.32, "Be_sv_GW and P_h at 900 eV": 30.57}, "error_in_%": {"Be and P at 400 eV": 4.3, "Be_sv and P at 400 eV": -8.8, "Be_sv_GW and P_h at 900 eV": -1.5}}, {"distance_Å": 1.0, "all_electrons_eV": 21.03, "VASP_eV": {"Be and P at 400 eV": 22.21, "Be_sv and P at 400 eV": 20.47, "Be_sv_GW and P_h at 900 eV": 21.13}, "error_in_%": {"Be and P at 400 eV": 5.6, "Be_sv and P at 400 eV": -2.7, "Be_sv_GW and P_h at 900 eV": 0.5}}, {"distance_Å": 1.1, "all_electrons_eV": 13.73, "VASP_eV": {"Be and P at 400 eV": 14.39, "Be_sv and P at 400 eV": 13.89, "Be_sv_GW and P_h at 900 eV": 13.83}, "error_in_%": {"Be and P at 400 eV": 4.8, "Be_sv and P at 400 eV": 1.1, "Be_sv_GW and P_h at 900 eV": 0.7}}, {"distance_Å": 1.2, "all_electrons_eV": 8.332, "VASP_eV": {"Be and P at 400 eV": 8.602, "Be_sv and P at 400 eV": 8.532, "Be_sv_GW and P_h at 900 eV": 8.373}, "error_in_%": {"Be and P at 400 eV": 3.2, "Be_sv and P at 400 eV": 2.4, "Be_sv_GW and P_h at 900 eV": 0.5}}, {"distance_Å": 1.3, "all_electrons_eV": 4.334, "VASP_eV": {"Be and P at 400 eV": 4.401, "Be_sv and P at 400 eV": 4.417, "Be_sv_GW and P_h at 900 eV": 4.355}, "error_in_%": {"Be and P at 400 eV": 1.5, "Be_sv and P at 400 eV": 1.9, "Be_sv_GW and P_h at 900 eV": 0.5}}, {"distance_Å": 1.4, "all_electrons_eV": 1.45, "VASP_eV": {"Be and P at 400 eV": 1.435, "Be_sv and P at 400 eV": 1.463, "Be_sv_GW and P_h at 900 eV": 1.465}}, {"distance_Å": 1.5, "all_electrons_eV": -0.523, "VASP_eV": {"Be and P at 400 eV": -0.555, "Be_sv and P at 400 eV": -0.527, "Be_sv_GW and P_h at 900 eV": -0.509}}, {"distance_Å": 1.6, "all_electrons_eV": -1.781, "VASP_eV": {"Be and P at 400 eV": -1.807, "Be_sv and P at 400 eV": -1.785, "Be_sv_GW and P_h at 900 eV": -1.767}}]}, "run_times": ["a free atom's levels in PySCF, in r²SCAN and then Hartree–Fock, to choose its frozen core, 2 runs (1 atoms): 2 to 3 s each on 16 vCPUs (AMD EPYC).", "all-electron runs of a free atom in PySCF: a search of its configurations in r²SCAN, and then LDA, PBE0, ωB97M-V, Hartree–Fock, MP2 and CCSD(T), 2 runs (1 atoms): 8 s each on 16 vCPUs (AMD EPYC).", "all-electron runs of the pair at each distance in PySCF: a search of its configurations in r²SCAN, and then LDA, PBE0, ωB97M-V, Hartree–Fock, MP2 and CCSD(T) (2 atoms): 430 s on 16 vCPUs (AMD EPYC).", "a search of the pair's configurations, in all-electron Hartree–Fock in PySCF (2 atoms): 43 s on 16 vCPUs (Intel Xeon).", "all-electron r²SCAN single points without spin in PySCF, of the pair and its atoms (2 atoms): 23 s on 16 vCPUs (AMD EPYC)."]}